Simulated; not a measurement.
{"formula": "Nb2CuP", "space_group": "P2_1/m", "property": "plasma frequency and Fermi velocity", "method": {"name": "r²SCAN", "program": "The DFT code and BoltzTraP2 26.3.1", "known_error": "In our tests on 28 metals, its plasma frequencies missed the measured ones by 13% in the median and were mostly too high, most of all in the magnets Fe and FeSn, at 1.7 and 2.6 times the measured."}, "notes": ["BoltzTraP2 interpolated the bands from 3472 irreducible k-points. The sums over the Fermi surface are at 300 K, without spin–orbit coupling. The plasma frequency is Drude's, unscreened. All electrons are taken to have one mean free path λ, which isn't calculated. Correlations that make electrons heavier are left out."], "structure": {"cell": {"a": 5.05, "b": 3.549, "c": 6.997, "beta": 110.04}, "sites": [["Nb", "2e", 0.1892, 0.25, 0.4286], ["Nb", "2e", 0.1986, 0.25, 0.9203], ["Cu", "2e", 0.6486, 0.25, 0.7845], ["P", "2e", 0.6433, 0.25, 0.2851]], "relaxed_in": "r²SCAN", "starting_structure": "a calculated one from the Alexandria database"}, "values": {"plasma_frequency_eV": 2.47, "rms_fermi_velocity_1e5_m_per_s": 3.32, "resistivity_times_mean_free_path_1e-16_ohm_m2": 29.6, "lowest_plasma_frequency_eV": 2.13, "highest_plasma_frequency_eV": 2.71, "resistivity_times_mean_free_path_along_best_axis_1e-16_ohm_m2": 27.0, "resistivity_times_mean_free_path_along_worst_axis_1e-16_ohm_m2": 36.2}, "ground_state": {"method": "r²SCAN", "program": "dft", "energy_above_hull_meV_per_atom": 71, "magnetic_order": "none"}, "notes_on_the_results": {"notes": ["The plasma frequency is 2.71 eV at 4° from the normal to the bc plane, 2.54 along b and 2.13 at 4° from c, with a root mean square of 2.47. On their own k-mesh, these sums have 0.31 states per eV and atom at the Fermi level.", "The resistivity times λ is 27.0 × 10⁻¹⁶ Ω m² along b, 27.3 at 5° from the normal to the bc plane and 36.2 at 5° from c, with a harmonic mean of 29.6."]}, "run_times": {"this_property": ["r²SCAN single point with band energies, 9 runs (8 atoms, 378 k-points): from 9 s (bands at 320 k-points) to 35 s (bands at 1,157 k-points) on 16 vCPUs, summing to 2.9 min.", "BoltzTraP2, band interpolation and Boltzmann transport, 3 runs (8 atoms, 6 bands): from 3 s (180 irreducible k-points) to 7 s (1,273 irreducible k-points) on 4 vCPUs (Intel Xeon), summing to 14 s.", "BoltzTraP2, band interpolation and Boltzmann transport (8 atoms, 6 bands, 3,472 irreducible k-points): 86 s on 32 vCPUs (AMD EPYC).", "Together these used 93 vCPU-minutes."]}}